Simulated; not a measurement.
{"material": "amorphous Al₄₈Hf₂₆Ba₁₆Si₁₀ oxide", "family": "amorphous high-κ oxides", "design": {"base": "Al", "second": "Hf", "second_percent": 26, "third": "Si", "third_percent": 10, "fourth": "Ba", "fourth_percent": 16, "nitrogen": 0}, "nominal_atomic_percent": {"Al": 18.46, "Ba": 6.15, "Hf": 10.0, "O": 61.54, "Si": 3.85}, "method": "The learned potential PET-MAD-S 1.6 cooled 6 melts of about 100 atoms (starting temperature 4000 to 4500 K) at 89 to 98 K/ps, with its pressure corrected to DFT's, to 45% of their starting temperature, and then to 300 K in a few ps. r²SCAN+rVV10 then relaxed each glass's atoms and volume at 0 K. Springs kept the hot anions from pairing. So fast a quench leaves more disorder than a real glass has, and the composition may really crystallise or unmix. VASP then calculated the cells in r²SCAN+rVV10 at one k-point, without spin. A cell counts as relaxed if no force is over 0.15 eV/Å. A learned potential proposes how the ions follow a strain or a field, and directions in which it slides are pinned. That can leave one cell's modulus a fifth too high. The moduli are Voigt's averages, an upper bound. Neighbours are counted within 1.32 times the cation's usual distance to its three nearest anions, and their means are over the cations. The mean bond length averages each kind of bond's median. The formation energy is from the elements' crystals and molecules, whose runs had their own cutoff and k-meshes, with no correction. The electrons' responses are plain r²SCAN's. The spectrum is of independent electrons on a finer mesh, with the empty bands raised by HSE06's shift. Tauc's line is fitted where α is 30,000 to 200,000 per cm, and no gap is given where it ends well below the cells' lowest transitions. The index is at 633 nm, from ε∞ in a finite field, with that spectrum's dispersion.", "check_against_measurements": {"summary": "Against measurements on dense films and bulk glasses of oxides and oxynitrides, this method's mean error, and its root-mean-square error in a change, were: density 1% low and 5% (45 cases); Young's modulus 18% low and 21% (29 cases); index 1% high and 3% (34 cases); dielectric constant κ 3% low and 37% (76 cases); Tauc gap 13% low and 23% (31 cases, and 1 with no value). Over amorphous materials of all sorts, they were 1% high and 2% for 50 bond lengths, and 1% high and 13% for 53 coordination numbers. No formation energy or thermal conductivity was compared.", "properties": {"density": {"bar": "met", "least_change_taken_as_resolved": "12%"}, "Young's modulus": {"bar": "missed, with an error in a change of 21% (23% among films), against a bar of 11% and 64% for predicting no change", "least_change_taken_as_resolved": "26%"}, "refractive index": {"bar": "missed, with an error in a change of 4.1% among films, against a bar of 3.5% and 19% for predicting no change", "least_change_taken_as_resolved": "7%"}, "dielectric constant κ": {"bar": "missed, with an error in a change of 37% (45% among films), against a bar of 15% and 90% for predicting no change", "least_change_taken_as_resolved": "57%"}, "Tauc gap": {"bar": "missed, with an error in a change of 23%, against a bar of 9% and 39% for predicting no change", "least_change_taken_as_resolved": "26%"}, "mean bond length": {"bar": "missed, with an error in a change of 2.7% among films, against a bar of 2% and 22% for predicting no change", "least_change_taken_as_resolved": "4%"}, "mean coordination number": {"bar": "missed, with an error in a change of 13% (15% among films), against a bar of 10% and 69% for predicting no change", "least_change_taken_as_resolved": "17%"}}}, "density_g_per_cm3": {"mean": 5.324, "standard_error": 0.061, "cells": 6}, "youngs_modulus_gpa": {"mean": 104.151, "standard_error": 4.208, "cells": 5}, "refractive_index": {"mean": 1.795, "standard_error": 0.012, "cells": 4}, "static_dielectric_constant": {"mean": 12.215, "standard_error": 0.795, "cells": 4}, "tauc_gap_ev": {"mean": 5.818, "standard_error": 0.059, "cells": 4}, "mean_coordination": {"mean": 5.465, "standard_error": 0.069, "cells": 6}, "mean_bond_length_angstrom": {"mean": 2.139, "standard_error": 0.009, "cells": 6}, "formation_energy_ev_per_atom": {"mean": -3.358, "standard_error": 0.007, "cells": 6}, "reuss_lower_bound_on_youngs_modulus_gpa": 95.501, "neighbours": {"Al": {"O": {"number": 4.373, "median_distance_angstrom": 1.788}}, "Ba": {"O": {"number": 8.486, "median_distance_angstrom": 2.879}}, "Hf": {"O": {"number": 6.133, "median_distance_angstrom": 2.096}}, "O": {"Al": {"number": 1.307, "median_distance_angstrom": 1.788}, "Ba": {"number": 0.853, "median_distance_angstrom": 2.879}, "Hf": {"number": 1.0, "median_distance_angstrom": 2.096}, "Si": {"number": 0.255, "median_distance_angstrom": 1.633}}, "Si": {"O": {"number": 4.087, "median_distance_angstrom": 1.633}}}, "spectrum": {"note": "Near and below the gap it includes the defect states that so fast a quench leaves.", "photon_energy_ev": [4.8, 5.3, 5.8, 6.3, 6.8, 7.3, 7.8, 8.3, 8.8], "epsilon_2": [0.0, 0.0, 0.025, 0.192, 0.619, 1.318, 2.12, 2.71, 3.037]}, "notes_on_the_results": {"remarks": ["Cell 6 gave no elastic constants. They came out unstable, which this method's noise can cause.", "HSE06's highest filled and lowest empty levels at Γ, which may be a defect's, lie 5.64, 5.51, 5.51, 5.40 eV apart in the cells. It puts the six levels on each side of the gap 1.13 eV further apart, on average, than r²SCAN does.", "Tauc's line is fitted to the cells' mean r²SCAN spectrum of independent electrons, raised by that much, where α is 30,000 to 200,000 cm⁻¹. α first reaches 10,000 cm⁻¹ at 6.00 eV and 100,000 cm⁻¹ at 6.85 eV.", "The cells' own indices are 1.792, 1.774, 1.828, 1.785, and those cells' mean density is 5.360 g/cm³."]}, "run_times": ["melt and quench on the learned potential PET-MAD-S 1.6 (with VASP's single points, to correct its pressure), 6 runs (99 to 103 atoms): 5,740 to 7,279 s each on 4 vCPUs (AMD EPYC).", "r²SCAN+rVV10 relaxation in VASP, 6 runs (99 to 103 atoms): 324 to 1,010 s each on 16 vCPUs (AMD EPYC, Intel Xeon).", "r²SCAN response to a field in VASP, 4 runs (99 to 103 atoms): 653 to 1,092 s each on 16 vCPUs (AMD EPYC, Intel Xeon).", "r²SCAN+rVV10 force constants in VASP, 4 runs (99 to 103 atoms): 361 to 1,007 s each on 16 vCPUs (AMD EPYC, Intel Xeon).", "r²SCAN+rVV10 elastic constants in VASP, 5 runs (99 to 103 atoms): 881 to 1,085 s each on 16 vCPUs (AMD EPYC, Intel Xeon).", "HSE06 levels in VASP, 4 runs (99 to 103 atoms): 228 to 285 s each on 16 vCPUs (AMD EPYC, Intel Xeon).", "r²SCAN optical spectrum in VASP, 4 runs (99 to 103 atoms): 402 to 771 s each on 16 vCPUs (AMD EPYC, Intel Xeon).", "r²SCAN+rVV10 elastic constants in VASP, with no result: 1,100 s on 16 vCPUs (AMD EPYC)."]}